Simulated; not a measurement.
{"formula": "CsP4N7", "space_group": "Pnma", "property": "phonon spectrum", "method": {"name": "harmonic phonons by finite displacements in r²SCAN", "program": "The DFT code for the forces and phonopy 4.13 for the interpolation, with our own scripts for the force constants and sums", "known_error": "In our tests of r²SCAN on insulators without moments, the highest optical frequency at Γ, without any longitudinal shift, was typically 1.3% from the measured one (91 crystals) and the entropy at 298 K 1.2% (62), with nine in ten within about 6 and 4%, but one soft polar mode was 30% too low."}, "notes": ["The force constants are from frozen waves at 8 distinct wavevectors, on a superlattice that is at least 9 Å across.", "The LO–TO splitting is from Born charges and ε∞ found by perturbation theory with r²SCAN.", "The optical frequencies at Γ are without the shift of the longitudinal modes.", "On a superlattice under 10 Å across the displacements may be off by 5% or more, since it has few of the long waves on which they rest.", "The sums over the modes are given whether or not the crystal survives to each temperature, and leave out anharmonicity and thermal expansion.", "An instability between the calculated wavevectors could be missed, as could a weak one to a uniform strain.", "The Debye temperature is that of a Debye spectrum with the same mean frequency, and can lie far from the usual one, which rests on the sound waves.", "The dispersion's lines are in the reciprocal axes of the conventional cell, and run from Γ up to the wave that doubles the primitive cell. A point with * is interpolated, which is least sure for the lowest branches, and can make a real mode imaginary. At ζ = 0 the longitudinal modes have their shift for that direction. On a superlattice under 10 Å across, a low mode with * can be off by half or more, as one was in our test of HfVGe. Only the lowest and the highest modes are listed, and … stands for the rest.", "Wavevectors q are in the reciprocal axes of the conventional cell.", "The remaining notes are on the crystal's structure and ground state.", "The gap in r²SCAN is typically 20 to 30% too narrow, by our tests."], "caution": "The crystal's structure or ground state is in some doubt; see the notes after the results.", "structure": {"cell": {"a": 10.002, "b": 12.46, "c": 4.727}, "sites": [["Cs", "4c", 0.1441, 0.25, 0.222], ["P", "8d", 0.0886, 0.6292, 0.2169], ["P", "8d", 0.1573, 0.5005, 0.7252], ["N", "4c", 0.379, 0.25, 0.7951], ["N", "8d", 0.0577, 0.0959, 0.6805], ["N", "8d", 0.1169, 0.6049, 0.8908], ["N", "8d", 0.2019, 0.5456, 0.3914]], "relaxed_in": "r²SCAN", "starting_structure": "a calculated one from the Materials Project"}, "values": {"has_imaginary_modes": false, "highest_frequency_cm-1": 1373, "optical_frequencies_at_gamma_cm-1": [76, 78, 82, 87, 90, 92, 92, 95, 101, 112, 116, 122, 131, 133, 147, 157, 167, 176, 182, 189, 193, 213, 217, 218, 222, 225, 229, 232, 259, 262, 271, 297, 303, 313, 315, 321, 323, 324, 331, 335, 341, 351, 356, 359, 361, 369, 379, 385, 389, 395, 404, 406, 411, 420, 422, 432, 443, 448, 450, 458, 459, 467, 472, 473, 473, 474, 475, 478, 483, 486, 492, 501, 503, 503, 512, 520, 554, 568, 578, 578, 598, 606, 610, 636, 647, 686, 687, 699, 706, 727, 735, 743, 747, 753, 762, 772, 774, 775, 782, 786, 789, 796, 817, 818, 825, 833, 848, 850, 854, 855, 858, 884, 887, 887, 903, 910, 915, 917, 922, 936, 985, 1175, 1176, 1183, 1198, 1199, 1200, 1204, 1219, 1219, 1236, 1252, 1253, 1259, 1266, 1295, 1321, 1336, 1342, 1352, 1356], "highest_longitudinal_frequency_at_gamma_cm-1": 1373, "frequencies_at_zone_boundary_cm-1": {"q = (0, 1/2, 0)": [63, 63, 64, 64, 84, 84, 86, 86, 89, 89, 94, 94, 113, 113, 114, 114, 150, 150, 156, 156, 166, 166, 198, 198, 200, 200, 228, 228, 233, 233, 250, 250, 276, 276, 297, 297, 306, 306, 313, 313, 318, 318, 333, 333, 344, 344, 375, 375, 385, 385, 395, 395, 402, 402, 420, 420, 428, 428, 429, 429, 442, 442, 458, 458, 466, 466, 471, 471, 476, 476, 484, 484, 489, 489, 505, 505, 512, 512, 547, 547, 573, 573, 589, 589, 608, 608, 645, 645, 685, 685, 714, 714, 723, 723, 746, 746, 753, 753, 773, 773, 780, 780, 781, 781, 821, 821, 825, 825, 831, 831, 852, 852, 857, 857, 887, 887, 912, 912, 914, 914, 915, 915, 956, 956, 1182, 1182, 1199, 1199, 1203, 1203, 1219, 1219, 1243, 1243, 1262, 1262, 1273, 1273, 1328, 1328, 1346, 1346, 1355, 1355], "q = (1/2, 0, 0)": [71, 71, 77, 77, 78, 78, 89, 89, 90, 90, 92, 92, 121, 121, 124, 124, 156, 156, 166, 166, 186, 186, 186, 186, 202, 202, 218, 218, 224, 224, 246, 246, 263, 263, 293, 293, 294, 294, 317, 317, 324, 324, 350, 350, 357, 357, 360, 360, 365, 365, 388, 388, 404, 404, 409, 409, 434, 434, 439, 439, 448, 448, 455, 455, 462, 462, 472, 472, 483, 483, 492, 492, 495, 495, 500, 500, 520, 520, 533, 533, 573, 573, 585, 585, 633, 633, 640, 640, 688, 688, 700, 700, 713, 713, 750, 750, 769, 769, 771, 771, 775, 775, 787, 787, 807, 807, 830, 830, 833, 833, 846, 846, 889, 889, 893, 893, 898, 898, 911, 911, 925, 925, 985, 985, 1176, 1176, 1192, 1192, 1200, 1200, 1206, 1206, 1251, 1251, 1251, 1251, 1274, 1274, 1304, 1304, 1351, 1351, 1361, 1361], "q = (1/2, 1/2, 0)": [73, 73, 73, 73, 80, 80, 80, 80, 92, 92, 92, 92, 135, 135, 135, 135, 146, 146, 146, 146, 186, 186, 186, 186, 220, 220, 220, 220, 237, 237, 237, 237, 280, 280, 280, 280, 298, 298, 298, 298, 323, 323, 323, 323, 358, 358, 358, 358, 386, 386, 386, 386, 420, 420, 420, 420, 434, 434, 434, 434, 451, 451, 451, 451, 460, 460, 460, 460, 481, 481, 481, 481, 502, 502, 502, 502, 538, 538, 538, 538, 572, 572, 572, 572, 636, 636, 636, 636, 691, 691, 691, 691, 734, 734, 734, 734, 768, 768, 768, 768, 780, 780, 780, 780, 824, 824, 824, 824, 837, 837, 837, 837, 891, 891, 891, 891, 909, 909, 909, 909, 940, 940, 940, 940, 1191, 1191, 1191, 1191, 1204, 1204, 1204, 1204, 1254, 1254, 1254, 1254, 1289, 1289, 1289, 1289, 1355, 1355, 1355, 1355], "q = (1/2, 0, 1/2)": [74, 74, 88, 88, 90, 90, 92, 92, 92, 92, 93, 93, 162, 162, 165, 165, 174, 174, 193, 193, 207, 207, 227, 227, 231, 231, 241, 241, 266, 266, 271, 271, 283, 283, 286, 286, 320, 320, 329, 329, 329, 329, 341, 341, 352, 352, 369, 369, 370, 370, 376, 376, 387, 387, 393, 393, 402, 402, 426, 426, 429, 429, 450, 450, 452, 452, 458, 458, 459, 459, 470, 470, 496, 496, 500, 500, 552, 552, 554, 554, 568, 568, 588, 588, 594, 594, 606, 606, 679, 679, 680, 680, 703, 703, 753, 753, 767, 767, 787, 787, 793, 793, 820, 820, 832, 832, 833, 833, 835, 835, 851, 851, 867, 867, 869, 869, 932, 932, 937, 937, 940, 940, 961, 961, 1176, 1176, 1193, 1193, 1195, 1195, 1203, 1203, 1237, 1237, 1238, 1238, 1291, 1291, 1304, 1304, 1322, 1322, 1333, 1333], "q = (0, 0, 1/2)": [75, 75, 89, 89, 90, 90, 92, 92, 93, 93, 94, 94, 152, 152, 172, 172, 182, 182, 196, 196, 204, 204, 217, 217, 217, 217, 235, 235, 240, 240, 272, 272, 300, 300, 308, 308, 321, 321, 325, 325, 332, 332, 352, 352, 357, 357, 365, 365, 374, 374, 376, 376, 385, 385, 399, 399, 414, 414, 425, 425, 430, 430, 432, 432, 436, 436, 454, 454, 473, 473, 480, 480, 494, 494, 497, 497, 541, 541, 551, 551, 558, 558, 580, 580, 604, 604, 626, 626, 665, 665, 671, 671, 718, 718, 758, 758, 767, 767, 788, 788, 793, 793, 820, 820, 822, 822, 827, 827, 838, 838, 855, 855, 862, 862, 874, 874, 923, 923, 942, 942, 948, 948, 957, 957, 1175, 1175, 1193, 1193, 1195, 1195, 1204, 1204, 1236, 1236, 1238, 1238, 1292, 1292, 1306, 1306, 1321, 1321, 1332, 1332], "q = (0, 1/2, 1/2)": [83, 83, 84, 84, 90, 90, 93, 93, 93, 93, 94, 94, 165, 165, 173, 173, 178, 178, 194, 194, 195, 195, 206, 206, 226, 226, 228, 228, 262, 262, 273, 273, 288, 288, 297, 297, 309, 309, 324, 324, 350, 350, 357, 357, 359, 359, 364, 364, 369, 369, 374, 374, 391, 391, 393, 393, 418, 418, 418, 418, 431, 431, 434, 434, 450, 450, 454, 454, 470, 470, 477, 477, 495, 495, 497, 497, 546, 546, 547, 547, 557, 557, 568, 568, 611, 611, 632, 632, 660, 660, 674, 674, 740, 740, 744, 744, 759, 759, 766, 766, 815, 815, 821, 821, 829, 829, 830, 830, 840, 840, 843, 843, 868, 868, 869, 869, 931, 931, 933, 933, 949, 949, 956, 956, 1189, 1189, 1192, 1192, 1194, 1194, 1196, 1196, 1236, 1236, 1238, 1238, 1296, 1296, 1297, 1297, 1325, 1325, 1332, 1332], "q = (1/2, 1/2, 1/2)": [84, 84, 84, 84, 90, 90, 90, 90, 93, 93, 93, 93, 172, 172, 172, 172, 182, 182, 182, 182, 201, 201, 201, 201, 244, 244, 244, 244, 274, 274, 274, 274, 290, 290, 290, 290, 301, 301, 301, 301, 347, 347, 347, 347, 365, 365, 365, 365, 373, 373, 373, 373, 381, 381, 381, 381, 418, 418, 418, 418, 445, 445, 445, 445, 455, 455, 455, 455, 464, 464, 464, 464, 496, 496, 496, 496, 552, 552, 552, 552, 570, 570, 570, 570, 609, 609, 609, 609, 676, 676, 676, 676, 734, 734, 734, 734, 764, 764, 764, 764, 817, 817, 817, 817, 830, 830, 830, 830, 849, 849, 849, 849, 863, 863, 863, 863, 934, 934, 934, 934, 950, 950, 950, 950, 1190, 1190, 1190, 1190, 1194, 1194, 1194, 1194, 1238, 1238, 1238, 1238, 1295, 1295, 1295, 1295, 1330, 1330, 1330, 1330]}, "dispersion_cm-1": {"(ζ, 0, 0)": {"ζ = 0": [0, 0, 0, 76, 78, 82, 87, 90, 92, 92, 95, 101, 112, 120, 122, 131, 133, "…", 1321, 1336, 1352, 1356, 1373], "ζ = 1/4*": [41, 43, 61, 78, 78, 83, 84, 90, 90, 93, 95, 97, 113, 121, 127, "…", 1314, 1342, 1354, 1356, 1369], "ζ = 1/2": [71, 71, 77, 77, 78, 78, 89, 89, 90, 90, 92, 92, 121, 121, 124, 124, 156, 156, 166, 166, 186, 186, 186, 186, 202, 202, 218, 218, 224, 224, "…", 1251, 1251, 1274, 1274, 1304, 1304, 1351, 1351, 1361, 1361]}, "(0, ζ, 0)": {"ζ = 0": [0, 0, 0, 76, 78, 82, 87, 90, 92, 92, 95, 101, 112, 116, 125, 131, 133, "…", 1336, 1342, 1348, 1352, 1356], "ζ = 1/4*": [34, 35, 54, 77, 77, 83, 87, 89, 89, 92, 95, 99, 112, 115, 120, "…", 1333, 1344, 1347, 1353, 1356], "ζ = 1/2": [63, 63, 64, 64, 84, 84, 86, 86, 89, 89, 94, 94, 113, 113, 114, 114, 150, 150, 156, 156, 166, 166, 198, 198, 200, 200, 228, 228, 233, 233, "…", 1262, 1262, 1273, 1273, 1328, 1328, 1346, 1346, 1355, 1355]}, "(0, 0, ζ)": {"ζ = 0": [0, 0, 0, 76, 78, 82, 87, 90, 92, 92, 95, 101, 116, 116, 122, 131, 133, "…", 1336, 1338, 1342, 1352, 1356], "ζ = 1/4*": [64, 77, 77, 79, 83, 87, 88, 91, 92, 93, 94, 96, 121, 124, 164, "…", 1323, 1325, 1330, 1337, 1342], "ζ = 1/2": [75, 75, 89, 89, 90, 90, 91, 91, 93, 93, 94, 94, 152, 152, 172, 172, 182, 182, 196, 196, 204, 204, 217, 217, 217, 217, 235, 235, 240, 240, "…", 1238, 1238, 1292, 1292, 1306, 1306, 1321, 1321, 1332, 1332]}}, "density_of_states": {"bin_width_cm-1": 100, "percent_of_modes": [8, 7, 9, 12, 15, 6, 5, 7, 10, 5, 0, 4, 6, 4]}, "mean_frequency_cm-1": 584, "mean_frequency_by_element_cm-1": {"Cs": 93, "P": 578, "N": 657}, "debye_temperature_of_the_mean_frequency_K": 1120, "widest_gap_cm-1": 184, "branch_groups": [{"branches": 12, "range_cm-1": [0, 101], "kinetic_energy_percent": {"Cs": 92}}, {"branches": 112, "range_cm-1": [112, 991], "kinetic_energy_percent": {"N": 60, "P": 39}}, {"branches": 20, "range_cm-1": [1175, 1373], "kinetic_energy_percent": {"N": 83, "P": 17}}], "zero_point_energy_meV_per_atom": 108.6, "vibrational_free_energy_meV_per_atom": {"50 K": 108, "100 K": 108, "200 K": 102, "298 K": 91, "600 K": 31, "1000 K": -99}, "vibrational_entropy_J_per_K_mol_atoms": {"50 K": 0.8, "100 K": 2.9, "200 K": 8.0, "298 K": 12.9, "600 K": 25.2, "1000 K": 36.4}, "isochoric_heat_capacity_J_per_K_mol_atoms": {"50 K": 1.8, "100 K": 4.7, "200 K": 10.2, "298 K": 14.3, "600 K": 20.6, "1000 K": 23.1}, "isochoric_specific_heat_at_298_K_J_per_g_K": 0.483, "mean_on_site_force_constant_N_per_m": {"Cs": 75, "P": 773, "N": 469}, "rms_displacement_along_one_axis_at_298_K_Å": {"Cs": 0.085, "P": 0.052, "N": 0.071}, "rms_displacement_along_one_axis_at_0_K_Å": {"Cs": 0.038, "P": 0.037, "N": 0.052}, "rms_displacement_by_axis_at_298_K_Å": {"Cs": {"a": 0.085, "b": 0.082, "c": 0.088}, "P": {"a": 0.053, "b": 0.052, "c": 0.051}, "N": {"a": 0.074, "b": 0.069, "c": 0.07}}}, "ground_state": {"method": "r²SCAN", "program": "dft", "energy_above_hull_meV_per_atom": 0, "magnetic_order": "none"}, "notes_on_the_results": {"notes": ["The zone's boundary is listed only where a wave doubles the cell. The softest mode there has 62% of its kinetic energy on Cs, 21% on P and 17% on N, and moves the atoms mostly along c. Cs moves furthest.", "The remaining notes are on the crystal's structure and ground state.", "Learned potentials relaxed some other structures of this formula and put them higher, and DFT didn't calculate them, so one may still be lower."]}, "run_times": {"this_property": ["r²SCAN single point, 168 runs: from 16 s (48 atoms, 32 k-points) to 50 s (96 atoms, 16 k-points) on 16 vCPUs, summing to 92 min.", "r²SCAN DFPT permittivity and Born charges with their ground state (48 atoms, 16 k-points, further k-points of its own for the field's response): 36 s on 16 vCPUs (AMD EPYC).", "phonopy, phonon spectrum and thermal properties from given force constants (48 atoms): 12 s on 4 vCPUs (AMD EPYC).", "phonopy, phonon density of states from given force constants (48 atoms): 4 s on 4 vCPUs (AMD EPYC).", "phonopy, phonon dispersion from given force constants (48 atoms): 3 s on 4 vCPUs (AMD EPYC).", "Together these used 25 vCPU-hours."]}}